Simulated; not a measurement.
{"formula": "ErBiW2O9", "space_group": "Pnma", "property": "relaxed structure and ground state", "method": {"name": "LAK", "program": "VASP 6.6.1", "in_general": "The crystal is relaxed with density functional theory in VASP, a plane-wave PAW code, using LAK, a meta-GGA functional, with spin. DFT starts from a learned potential's guess (PET-MAD or PET-OMat) where that lies near the starting structure, and from the starting structure too where the guess goes far. A few collinear magnetic orders are tried wherever a moment survives, and the relaxation keeps the starting symmetry unless such an order lowers it. All this is at 0 K, for perfectly ordered crystals, without zero-point energy, spin–orbit coupling, a Hubbard U or long-range dispersion forces. VASP gives the energies, forces and stresses, and our own optimiser moves the atoms and the cell, with the stress corrected for the finite cutoff.", "caveats": ["Holding 4f in the core can leave false steps in formation energy against La and Lu, which keep it in the valence. We haven't measured them in LAK. A frozen 4f shell overstates the lanthanides' contraction. In our r²SCAN tests against measured cells, insulators' volumes were typically 2% too large with Pr or Nd and 1 to 2% too small with Dy to Tm, against 0.5% too large with Y, La or Lu.", "Spin–orbit coupling, which is left out, may narrow this gap. In our tests on 266 insulators with bismuth, pooled over methods from PBE and r²SCAN to hybrids and G₀W₀, it took 0.45 eV off the gap in the median, and up to 1.7.", "Our PAW files hold the 4f electrons of Er in the core, as those of a trivalent ion, so its 4f moments and levels are left out unless a method treats that shell by name."]}, "notes": ["Er is calculated as trivalent, with its 4f electrons held in the core, so their moment and levels are left out.", "Holding 4f in the core can leave false steps in formation energy against La and Lu, which keep it in the valence. We haven't measured them in LAK. A frozen 4f shell overstates the lanthanides' contraction. In our r²SCAN tests against measured cells, insulators' volumes were typically 2% too large with Pr or Nd and 1 to 2% too small with Dy to Tm, against 0.5% too large with Y, La or Lu."], "values": {"volume_Å3_per_atom": 13.9, "density_g_per_cm3": 8.16, "formation_energy_eV_per_atom": -2.586, "band_gap_eV": 3.64, "least_direct_gap_eV": 3.77, "magnetic_order_without_4f_moments": "none"}, "structure": {"cell": {"a": 31.964, "b": 5.667, "c": 3.992}, "sites": [["Er", "4c", 0.1679, 0.25, 0.2339], ["Bi", "4c", 0.0283, 0.25, 0.7972], ["W", "4c", 0.2936, 0.25, 0.2948], ["W", "4c", 0.4195, 0.25, 0.7926], ["O", "4c", 0.2386, 0.25, 0.2228], ["O", "4c", 0.2973, 0.25, 0.7402], ["O", "4c", 0.4253, 0.25, 0.2388], ["O", "8d", 0.0296, 0.5234, 0.2335], ["O", "8d", 0.1143, 0.5017, 0.2315], ["O", "8d", 0.179, 0.0268, 0.7271]], "relaxed_in": "LAK", "starting_structure": "a calculated one from the Materials Project", "before_relaxation": {"space_group": "Pnma", "cell": {"a": 32.713, "b": 5.749, "c": 3.916}, "sites": [["Er", "4c", 0.1672, 0.25, 0.2399], ["Bi", "4c", 0.0267, 0.25, 0.7732], ["W", "4c", 0.2934, 0.25, 0.2684], ["W", "4c", 0.42, 0.25, 0.7629], ["O", "4c", 0.2382, 0.25, 0.2359], ["O", "4c", 0.2977, 0.25, 0.7479], ["O", "4c", 0.4267, 0.25, 0.2486], ["O", "8d", 0.0294, 0.5198, 0.2442], ["O", "8d", 0.1143, 0.5002, 0.2429], ["O", "8d", 0.1787, 0.0309, 0.7379]]}}, "notes_on_the_results": {"notes": ["Relaxed ErBiW₂O₉: space group Pnma, 52 atoms in the primitive cell, 13.90 Å³ per atom, 8.16 g/cm³", "Neighbours: Er has 7 O at 2.23 to 2.41 Å [2 more O at 3.04 Å]. Bi has 6 O (2 at 2.26, 2 at 2.33 and 2 at 2.73 Å) [2 more O at 3.21 Å]. W1 has 5 O (2 at 1.78, 2 at 1.82 and 1 at 2.22 Å) [WO₅ trigonal bipyramid]. W2 has 6 O (3 at 1.79, 2 at 2.09 and 1 at 2.22 Å) [WO₆ octahedron, uneven bonds, angles 76 to 104°]. O1 and O5 have 1 W at 1.78 to 1.79 Å and 1 Er at 2.23 to 2.26 Å. O2 and O3 have 2 W (1 at 1.78 to 1.79 and 1 at 2.22 Å) (169 to 173° apart). O4 has 1 W at 2.09 Å and 3 Bi (1 at 2.26, 1 at 2.33 and 1 at 2.73 Å). O6 has 1 W at 1.82 Å and 2 Er at 2.37 and 2.41 Å. The shortest Bi–W distance is 3.50 Å, Er–W 3.55 Å, Bi–Bi 3.73 Å, Er–Er 3.99 Å and W–W 3.99 Å.", "Formation energy: −2.586 eV per atom, from hcp Er (space group P6_3/mmc, with weak ferromagnetic 5d moments in LAK), rhombohedral Bi (space group R-3m), bcc W (space group Im-3m) and O₂ molecules.", "Magnetism: no moments survive from a start with parallel spins. Er's 4f moment is left out, since its 4f electrons are held in the core.", "Band gap (LAK): 3.64 eV, indirect, from a point near k = (0, 0.4, 0.5) to a point near k = (0, 0, 0.4). The least direct gap is 3.77 eV, at a point near k = (0, 0, 0.45). Spin–orbit coupling, which is left out, may narrow this gap. In our tests on 266 insulators with bismuth, pooled over methods from PBE and r²SCAN to hybrids and G₀W₀, it took 0.45 eV off the gap in the median, and up to 1.7. Here k is in the reciprocal axes of the conventional cell."]}, "run_times": {"this_calculation": ["The learned potential PET-OMat, first guess at the structure, which DFT may not use (52 atoms): 13 s on 4 vCPUs (AMD EPYC).", "VASP, LAK single point, 2 runs (52 atoms): 29 min (36 k-points) and 5.6 h (18 k-points, spin-polarised, light settings) on 16 vCPUs (AMD EPYC).", "The learned potential PET-OMat, finite-difference Hessian to precondition DFT's relaxation (52 atoms): 18 s on 4 vCPUs (AMD EPYC).", "VASP, LAK relaxation (52 atoms, 18 k-points, 10 steps): 3.2 h on 16 vCPUs (AMD EPYC).", "VASP, LAK single point with band energies (52 atoms, 20 k-points, bands at 90 k-points): 2.1 h on 16 vCPUs (AMD EPYC).", "Together these used 181 vCPU-hours."]}}